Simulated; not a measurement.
{"formula": "HfTiCSb", "space_group": "P6_3mc", "property": "relaxed structure and formation energy", "method": {"name": "r²SCAN", "program": "dft", "known_error": "On compounds other than oxides and halides in our tests, it missed measured formation enthalpies by 0.06 eV per atom and volumes by 1.6% on average. Its competing phases and elements may have used any of our builds. Put on one zero, their energies agreed within 0.13 meV per atom in nine of ten, but about one magnetic run in fifty ended in another state."}, "notes": ["A learned potential took the relaxation's first steps, and DFT finished it. No distortion of lower symmetry was looked for, except any that an order of spins or orbitals brings, so the crystal may be unstable against one.", "The values with spin–orbit coupling rest on a further run, with no atom moved. All the others leave it out.", "The hull is built from a list of measured and predicted phases of these elements, in the same method. Most of those were relaxed by a learned potential and then loosely by DFT, which in a few left the potential's cell as it was.", "In our tests the cohesive energies of 22 transition metals missed by 0.4 eV per atom on average, and a compound carries its elements' errors in proportion.", "The states at the Fermi level are averaged over about 0.1 eV.", "Our list of phases has no other structure of this formula, so none was compared."], "values": {"formation_energy_eV_per_atom": -0.787, "energy_above_hull_meV_per_atom": 39, "cohesive_energy_eV_per_atom": 6.09, "band_gap_eV": 0.0, "states_at_fermi_level_per_eV_per_atom": 0.55, "unenhanced_sommerfeld_coefficient_mJ_per_K2_per_mol_of_atoms": 1.29, "density_g_per_cm3": 9.26, "volume_Å3_per_atom": 16.14, "magnetic_order": "none", "formation_energy_with_spin_orbit_eV_per_atom": -0.787, "band_gap_with_spin_orbit_eV": 0.0, "states_at_fermi_level_with_spin_orbit_per_eV_per_atom": 0.55, "dimensions_of_bonding": 3, "is_polar": true, "nearest_neighbours_Å": {"Ti–C": 2.21, "Hf–C": 2.27, "Ti–Sb": 2.87}, "neighbours": {"Hf": "3 C at 2.27 Å, 3 Ti at 2.98 Å, 3 Sb at 3.00 Å and 6 Hf at 3.34 Å", "Ti": "3 C at 2.21 Å, 3 Sb at 2.87 Å, 3 Hf at 2.98 Å and 6 Ti at 3.34 Å", "C": "3 Ti at 2.21 Å and 3 Hf at 2.27 Å [CTi₃Hf₃ octahedron, angles 84 to 98°]", "Sb": "3 Ti at 2.87 Å, 3 Hf at 3.00 Å and 6 Sb at 3.34 Å"}, "lowest_mixture_of_other_formulas": [{"formula": "HfC", "space_group": "Fm-3m", "share_of_atoms": 0.5, "formation_energy_eV_per_atom": -1.086, "structure_is_from": "the Materials Project"}, {"formula": "TiSb", "space_group": "P6_3/mmc", "share_of_atoms": 0.5, "formation_energy_eV_per_atom": -0.567, "structure_is_from": "the Materials Project"}], "energy_above_that_mixture_meV_per_atom": 39}, "structure": {"cell": {"a": 3.337, "c": 13.393}, "sites": [["Hf", "2b", "1/3", "2/3", 0], ["Ti", "2b", "1/3", "2/3", 0.3299], ["C", "2a", 0, 0, 0.41], ["Sb", "2b", "1/3", "2/3", 0.6714]], "relaxed_in": "r²SCAN", "before_relaxation": {"source": "a calculated one from the Open Quantum Materials Database", "space_group": "P6_3mc", "cell": {"a": 3.335, "c": 13.514}, "sites": [["Hf", "2b", "1/3", "2/3", 0], ["Ti", "2b", "1/3", "2/3", 0.3316], ["C", "2a", 0, 0, 0.4109], ["Sb", "2b", "1/3", "2/3", 0.6727]]}}, "notes_on_the_results": {"notes": ["Through its 3 C, Hf shares edges with 3 Ti, and corners with 6 Hf (Hf–C–Hf 94°) and 3 Ti. Through its 3 C, Ti shares edges with 3 Hf, and corners with 3 Hf and 6 Ti (Ti–C–Ti 98°). That count leaves out Sb.", "The formation energy is relative to hcp Hf, ω-Ti (lower in r²SCAN than its usual form), graphite and rhombohedral Sb.", "No lower state came from starting with parallel or opposed spins."]}, "run_times": {"relaxation_and_ground_state": ["The learned potential PET-MAD, first guess at the structure, which DFT may not use (8 atoms): 10 s on 4 vCPUs (Intel Xeon).", "r²SCAN single point, 9 runs (8 atoms): from 9 s (432 k-points, light settings) to 20 s (900 k-points) on 4 vCPUs (AMD EPYC), summing to 2.1 min.", "r²SCAN single point, 3 runs (spin-polarised, light settings): from 18 s to 56 s (both of those: 16 atoms, 162 k-points) on 16 vCPUs (AMD EPYC), summing to 2.1 min.", "r²SCAN relaxation (8 atoms, 363 k-points, 6 steps): 22 s on 4 vCPUs (AMD EPYC).", "r²SCAN relaxation (8 atoms, 900 k-points, 3 steps): 12 s on 16 vCPUs (AMD EPYC).", "r²SCAN single point with band energies (8 atoms, 432 k-points, bands at 150 k-points): 25 s on 4 vCPUs (AMD EPYC).", "r²SCAN single point with density of states (8 atoms, 243 k-points, 1,944-point k-mesh for the density of states): 18 s on 4 vCPUs (AMD EPYC).", "r²SCAN+SOC single point with density of states (8 atoms, 243 k-points, 1,944-point k-mesh for the density of states): 24 s on 16 vCPUs (AMD EPYC).", "Together these used 57 vCPU-minutes."]}}